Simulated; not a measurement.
{"formula": "Y3Mg2", "space_group": "R-3c", "property": "orbital make-up of the electronic states", "method": {"name": "r²SCAN, with Löwdin's projections of the states", "program": "our DFT code", "known_error": "In our tests on 61 crystals, our DFT code and VASP agreed within 0.05 eV on a centre and 1 point on a share nine times in ten, but another choice of orbitals often changes a share by 10 to 60% of itself, and typically moves a centre by 0.1 eV, or by 0.3 for an early metal's d and 0.7 for a metal's p."}, "notes": ["Our DFT code projects the states on free atoms' orbitals, made orthogonal by Löwdin's method, and our own script averages over energy, so counts and shares are approximate.", "A shell's centre is the mean energy of the middle 80% of its filled states, over all its element's atoms, and its marks are the means around their 10% and 90% points. Its count includes its share of the bonds, so a formally empty shell has one too.", "Energies are from the Fermi level, and states are counted down to −17 eV. A shell may have gaps between its marks, so its centre is a mean and needn't be a level. Weight in a distant band can pull a mark far out, and the centre too.", "Densities of states are of both spins, and are converged to about 5%, except beside narrow peaks and in dips. Those at the Fermi level are averaged over about 0.1 eV, so beside a steep edge they take in its tail.", "The rest of the states lies in shells that aren't named, such as most elements' outer s, or in no orbital, as between the atoms. Most metals' empty p shells aren't projected on, so their neighbours' counts and shares take in part of that weight.", "The d shell of Y is wide enough to take in part of the neighbours' states, so its weight in the filled states and at the Fermi level can be too high."], "caution": "The crystal's structure or ground state is in some doubt; see the notes after the results.", "structure": {"cell": {"a": 9.461, "c": 11.329}, "sites": [["Y", "18e", 0.3267, 0, 0.25], ["Mg", "12c", 0, 0, 0.1244]], "relaxed_in": "r²SCAN", "starting_structure": "a calculated one from the Open Quantum Materials Database"}, "values": {"filled_shells": {"Y 4d": {"electrons_per_atom": 2.2, "centre_eV": -0.91, "lower_mark_eV": -2.6, "upper_mark_eV": -0.2}}, "states_at_the_fermi_level_per_eV_per_atom": 1.0, "mean_states_per_eV_per_atom_in_ranges_from_the_fermi_level": {"−1.5 to 0 eV": 0.94, "−0.3 to 0 eV": 1.31, "0 to 0.3 eV": 1.01, "0 to 1.5 eV": 0.96}, "shares_at_the_fermi_level_percent": {"Y 4d": 79, "the rest": 21}, "states_at_the_fermi_level_per_eV_per_atom_of_its_element": {"Y 4d": 1.31}}, "ground_state": {"method": "r²SCAN", "program": "our DFT code", "energy_above_hull_meV_per_atom": 97, "magnetic_order": "ferromagnetic"}, "notes_on_the_results": {"notes": ["Within 1.5 eV of the Fermi level the density of states, per eV and atom and averaged over about 0.1 eV, is highest (1.40) at −0.20 eV. It stays above half of that from −1.03 to +0.47 eV. Within 1.5 eV of the Fermi level it is lowest (0.45) at the lower end of that range.", "The remaining notes are on the crystal's structure and ground state.", "Another structure of this formula, one from Alexandria in space group P4/mmm, lies 89 meV per atom below the crystal.", "DFT often gives a metal weak moments that the real one lacks, so this one's may not be real."]}, "run_times": {"this_property": ["Our DFT code, r²SCAN single point with density of states (10 atoms, 6×6×6 k-mesh, 10×10×10 k-mesh for the density of states, spin-polarised): 58 s on 16 vCPUs (Intel Xeon)."]}}